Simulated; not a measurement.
{"formula": "CoP2", "space_group": "P2_1/c", "property": "self-trapping of a carrier as a small polaron", "of": {"carrier": "electron"}, "method": {"name": "r²SCAN supercell at one k-point, searched from several distortions in PBEsol, with the carrier's self-interaction avoided by taking its energy from an orbital of the distorted, neutral cell and its forces from a run with a twentieth of it", "program": "VASP 6.6.1, with our DFT code for the permittivities", "known_error": "In 34 cases in oxides and halides, of which only three were free holes, it agreed with measurement on whether a carrier traps itself."}, "caution": "The crystal's structure or ground state is in some doubt; see the notes after the results.", "structure": {"cell": {"a": 5.519, "b": 5.523, "c": 5.586, "beta": 114.34}, "sites": [["Co", "4e", 0.2279, 0.0019, 0.2123], ["P", "4e", 0.1607, 0.1279, 0.8187], ["P", "4e", 0.3424, 0.6262, 0.1327]], "relaxed_in": "r²SCAN", "starting_structure": "a measured one from the Crystallography Open Database"}, "values": {"trapping_energy_eV": 0.0}, "ground_state": {"method": "r²SCAN", "program": "our DFT code", "energy_above_hull_meV_per_atom": 0, "magnetic_order": "none"}, "notes_on_the_results": {"notes": ["The supercell has 72 atoms, and its images lie 10.2 Å apart. In that cell, at one mean-value k-point, away from Γ, VASP relaxed two starting distortions with PBEsol, in which none bound the electron, and then the likeliest of them with r²SCAN. In r²SCAN, at that k-point, the undistorted cell's lowest empty orbital is 79% on Co and 21% on P, counting only what lies within spheres about the atoms, which would miss much of it if it is s-like.", "No self-trapped electron was found. From the likeliest starting structure it spread too far to count as localised in both functionals, even when the forces that it exerts on the atoms were artificially increased. So the trapping energy is given as 0. A large polaron, wider than the cell, isn't ruled out.", "A starting distortion around a single atom was calculated for Co, and for no other element. Co is kept low-spin, though an electron may really make it high-spin.", "The remaining notes are on the crystal's structure and ground state.", "Learned potentials relaxed some other structures of this formula and put them higher, and DFT didn't calculate them, so one may still be lower.", "At its size, the gap in r²SCAN is typically 20 to 40% too narrow, by our tests, and can be under half the real one."]}, "run_times": {"this_property": ["Our DFT code, r²SCAN single point (12 atoms, 60 k-points): 7 s on 4 vCPUs (AMD EPYC).", "Our DFT code, r²SCAN DFPT Γ-point phonons, permittivity and Born charges with their ground state (12 atoms, 252 k-points, further k-points of its own for the field's response): 74 s on 16 vCPUs (AMD EPYC)."]}}